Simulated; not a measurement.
{"formula": "SrAl2Sb2", "space_group": "R-3m", "property": "effective masses", "method": {"name": "r²SCAN+rVV10 without spin–orbit coupling or phonons, as the bare bands' conductivity masses, averaged over each edge's carriers at 300 K", "program": "The DFT code and BoltzTraP2 26.3.1", "known_error": "Our tests don't cover masses that fail their checks, or that are from a gap under 0.1 eV."}, "caution": "Some of these results are doubtful; see the notes after them.", "values": {"electron_mass_mₑ": null, "hole_mass_mₑ": null}, "structure": {"cell": {"a": 4.362, "c": 27.109}, "sites": [["Sr", "3a", 0, 0, 0], ["Al", "6c", 0, 0, 0.4531], ["Sb", "6c", 0, 0, 0.2523]], "relaxed_in": "r²SCAN+rVV10", "starting_structure": "a calculated one from the Alexandria database"}, "ground_state": {"method": "r²SCAN+rVV10", "program": "dft", "energy_above_hull_meV_per_atom": 36, "magnetic_order": "none"}, "notes_on_the_results": {"notes": ["Carrier masses, by BoltzTraP2 on the DFT code's bands in r²SCAN+rVV10 without spin–orbit coupling, whose gap is 0.10 eV. They are averaged over the carriers in all of a band edge's valleys at 300 K, with one relaxation time. Below, k is in the reciprocal axes of the conventional cell. The figures in these notes are only a guide, and aren't given as values.", "Electrons, whose edge lies at the zone-boundary point k = (0, 0.5, 1): 0.22 mₑ in the ab plane and 0.93 along c, with a harmonic mean of 0.30. Their density-of-states mass, with all bands and valleys, is 1.10 mₑ. At the edge's own wavevector, the next band lies 0.72 eV higher. Among the states within 0.1 eV of the edge, that vertical distance falls to about 0.62 eV.", "Holes, whose edge lies at the zone-boundary point k = (0, 0, 1.5): 0.33 mₑ in the ab plane and 0.098 along c, with a harmonic mean of 0.18. Their density-of-states mass, with all bands and valleys, is 0.20 mₑ. At the edge's own wavevector, the next band lies 1.45 eV lower. Among the states within 0.1 eV of the edge, that vertical distance falls to about 1.35 eV.", "With a gap under 0.1 eV the masses are unsure, since a slight error in the levels could close it, or change a light mass greatly.", "The remaining notes are on the crystal's structure and ground state.", "In r²SCAN+rVV10, a gap as narrow as this crystal's is often half the real one, or less."]}, "run_times": {"this_property": ["r²SCAN+rVV10 single point with band energies, 2 runs (5 atoms, 196 k-points): 8 s (bands at 49 k-points) and 17 s (bands at 166 k-points) on 4 vCPUs (AMD EPYC).", "r²SCAN+rVV10 single point with band energies, 4 runs (5 atoms, 196 k-points): from 7 s (bands at 320 k-points) to 13 s (bands at 262 k-points) on 16 vCPUs (AMD EPYC), summing to 37 s.", "BoltzTraP2, band interpolation and Boltzmann transport (5 atoms, 3 bands, 692 irreducible k-points): 32 s on 4 vCPUs (AMD EPYC).", "Together these used 14 vCPU-minutes."]}}